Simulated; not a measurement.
{"formula": "BaPdPtAu3", "space_group": "P-6m2", "property": "electric field gradients and quadrupole couplings", "method": {"name": "r²SCAN", "program": "our DFT code", "known_error": "These runs use's own PAW data, which differ from the ground state's."}, "notes": ["The gradients are for atoms at rest. Vzz is the tensor's principal value of largest size. A coupling is the size of eQVzz/h, for the isotope's tabulated quadrupole moment Q (Stone, IAEA, INDC(NDS)-0833, 2021).", "Spin–orbit coupling is left out, which can move the gradients at and beside Pt and Au. In our tests it moved some heavy elements' by next to nothing, and Bi's in Bi₂Se₃ by over half.", "We haven't compared a gradient at Pt with measurement, so the known error doesn't cover it."], "caution": "Some of these results are doubtful; see the notes after them.", "values": {"sites": {"Ba": {"Vzz_1e21_V_per_m2": 11.6, "asymmetry": 0.0, "isotope": "137Ba", "quadrupole_coupling_size_MHz": 66.3, "highest_NQR_line_MHz": 33.2}, "Pd": {"Vzz_1e21_V_per_m2": -6.49, "asymmetry": 0.0, "isotope": "105Pd", "quadrupole_coupling_size_MHz": 104, "highest_NQR_line_MHz": 31.1}, "Pt": {"Vzz_1e21_V_per_m2": -17.3, "asymmetry": 0.0}, "Au": {"Vzz_1e21_V_per_m2": 28.5, "asymmetry": 0.53, "Vzz_axis": "at right angles to c", "isotope": "197Au", "quadrupole_coupling_size_MHz": 377, "highest_NQR_line_MHz": 197}}}, "structure": {"cell": {"a": 5.684, "c": 4.485}, "sites": [["Ba", "1a", 0, 0, 0], ["Pd", "1c", "1/3", "2/3", 0], ["Pt", "1e", "2/3", "1/3", 0], ["Au", "3k", 0.4997, 0.5003, 0.5]], "relaxed_in": "r²SCAN", "starting_structure": "a calculated one from the Open Quantum Materials Database"}, "ground_state": {"method": "r²SCAN", "program": "our DFT code", "energy_above_hull_meV_per_atom": 27, "magnetic_order": "none"}, "notes_on_the_results": {"notes": ["By Löwdin's projections in our DFT code, Au's d orbitals hold 9.69 electrons, and dxy + dx²−y² − (dxz + dyz)/2 − dz² is −0.03, with z along the axis of Vzz. These counts move charge from anions to cations, so they compare only between sites with like neighbours, and to about 0.03 electron. A positive imbalance makes Vzz more positive, but uneven p orbitals, which aren't counted, often outweigh it.", "The gradient at Pd and Pt is what is left of large parts that cancel. In our repeats of gradients over 0.3 × 10²¹ V/m² that passed our other checks, our DFT code's and VASP's sizes differed by over a quarter at 3 of 36 sites of Pd.", "The gradient at Au is less sure than the known error says. Those of linear gold(I) were 11 to 38% too small, and those of square-planar gold(III) up to 1.9 mm/s off, most of all where the measured one is near zero.", "At Ba, Pd and Pt, a coarser mesh of k-points may change the gradient by up to a quarter, or by 0.04 × 10²¹ V/m² where it is small."]}, "run_times": {"this_property": ["Our DFT code, r²SCAN single point with electric field gradients (6 atoms, 4,050 k-points): 2.3 min on 4 vCPUs (Intel Xeon).", "Our DFT code, r²SCAN single point with electric field gradients on a coarser k-mesh as a check (6 atoms, 1,694 k-points): 20 s on 4 vCPUs (Intel Xeon).", "Our DFT code, r²SCAN single point (6 atoms, 891 k-points): 20 s on 4 vCPUs (AMD EPYC).", "Together these used 12 vCPU-minutes."]}}